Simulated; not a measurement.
{"what": "One Ar atom of 50 eV hits a monolayer of WS₂, along the normal, as an ion from a plasma would", "aimed_at": "a point 0.1 Å from the middle of the widest gap between the top atoms", "series": "Other records change one of the energy, the projectile, the angle, the aim and the surface.", "method": "Born–Oppenheimer dynamics on r²SCAN forces from plane-wave PAW DFT in VASP, at a cutoff of 400 eV, with the PAW files S_GW, W_sv_GW and Ar_GW, the Γ point, Gaussian smearing of 0.08 eV and no dipole correction. Our script moved the atoms by velocity Verlet, with a varying time step. The slab was relaxed in r²SCAN, to forces of 0.01 eV/Å, and starts at rest, with no thermal or zero-point motion. The Ar arrives as a neutral atom with 50 eV far from the surface, and stands for an ion that has been neutralised on its way in. Atoms over 7.1 Å to the side of the first contact have a weak friction, which takes up what would have spread sideways, unless the projectile has touched them or they're off their sites. Spin-polarised states are tried as atoms come loose. They're also tried every 70 steps while a bond is broken. From 203 fs on, up to 32 more trials come every four steps while a recoil of B, C, N, O, S, Se, Mo or W that has been torn from its bonds has no moment, or has come back with a high spin (when a lower one is tried), and up to 20 of them every ten steps while a bond is broken and there's no spin. A torn recoil counts as loose. If a trial's state is lower, and the atom or group that gains the moment is loose, that gets the difference back as motion, having been pulled back by too high a state. Otherwise the difference is lost. Whatever comes clear of the slab is taken out of the cell, and its energy is corrected for the rest of its way by calculating it and the slab apart. The run ends 60 fs after the last atom had 1 eV or was on its way out, or at a limit of time or steps. It goes on for up to 510 fs after the hardest collision while a halogen, or a projectile heavier than He, is driven in and most of the energy is potential, since it may then rebound. If a bond has changed, or the slab has gained or lost an atom, it's then relaxed with its back held, which is a sudden quench. Any fall to another spin state that VASP made by itself, between trials, counts in the total's error.", "surface": "The sheet has the bulk crystal's lattice, and hangs free. For this impact it was repeated sideways, to 2.25 times the area. The cell is W₃₆S₇₂, over 313 Å², and 3.1 Å thick.", "known_errors": "This is one trajectory, and no yield or mean. The first collision changes smoothly with the aim and the energy, but what leaves and what damage stays can change wholly with a shift of a few tenths of an Å, as a real surface's vibrations would bring. The surface is undamaged, where one under a plasma is soon disordered. The electrons stay in their ground state, so an ion's neutralisation energy and any heating of the electrons are left out. Along the part of its path that lies no more than 1 Å outside the slab, Lindhard and Scharff's formula puts the projectile's loss to them at 3.4 eV (7% of its energy), which is only a rough guide for so slow an atom, and ignores the slab's gap, which should lessen it. The usual cells' sizes and frictions were tested with the learned potential NEP89 and a ZBL repulsion, on 780 impacts of Ar at 25 to 75 eV on 13 surfaces, against cells of about 800 to 1,500 atoms, which for the amorphous ones were wider but no deeper. The projectile's fate was the same in 97%, and the energy that it kept differed by a mean 0.4% of the impact's. Where either cell lost an atom off its top, both lost as many in about 70%. The counts of broken bonds differed by 28% of their mean. The sheet has no substrate, which would stiffen it, and could catch or send back what passes through. This sort of impact hasn't been checked against measurements.", "depths": "Depths count down from the host's top, which is the highest atom of its own elements in the slab at rest, outside any loose molecule, and are negative above that. Bonds are judged by distance.", "first_atoms_near_the_line_of_flight_in_r²SCAN": [{"atom": "S", "depth_Å": 0.0, "off_the_line_by_Å": 1.73, "bonded_to": "3 W", "its_shortest_bond_Å": 2.41, "Bader_charge_e": -0.7}, {"atom": "S", "depth_Å": 0.0, "off_the_line_by_Å": 1.87, "bonded_to": "3 W", "its_shortest_bond_Å": 2.41, "Bader_charge_e": -0.7}, {"atom": "S", "depth_Å": 0.0, "off_the_line_by_Å": 1.9, "bonded_to": "3 W", "its_shortest_bond_Å": 2.41, "Bader_charge_e": -0.7}, {"atom": "W", "depth_Å": 1.56, "off_the_line_by_Å": 1.77, "bonded_to": "6 S", "its_shortest_bond_Å": 2.41, "Bader_charge_e": 1.41}], "outcome_in_r²SCAN": "The Ar goes right through the slab, and keeps 13.33 eV (26.7% of its energy). Knocked off the top: S and S₂. Once relaxed, the slab's remaining atoms are within 0.3 Å of their places, and no bond between them is broken or new.", "the_trajectory_in_r²SCAN": {"fs": 519, "steps": 195, "its_closest_approaches_Å": {"S": 1.89, "W": 1.87}, "falls_to_a_lower_electronic_state": ["0.10 eV at 96 fs", "0.07 eV at 292 fs, of which 0.07 went back into motion", "0.05 eV at 326 fs, to a lower spin, of which 0.05 went back into motion", "0.01 eV at 494 fs"], "what_came_clear": [{"what": "Ar", "through": "the back", "clear_after_fs": 112, "kinetic_energy_far_away_eV": 13.33, "degrees_from_the_normal": 0, "turned_by_degrees": 0, "cost_of_the_rest_of_its_way_when_taken_out_eV": 0.03}, {"what": "S", "through": "the top", "clear_after_fs": 393, "from_depths_Å": [0.0], "kinetic_energy_far_away_eV": 0.66, "degrees_from_the_normal": 47, "cost_of_the_rest_of_its_way_when_taken_out_eV": 0.07}, {"what": "S₂", "through": "the top", "clear_after_fs": 461, "from_depths_Å": [0.0, 0.0], "kinetic_energy_far_away_eV": 0.71, "degrees_from_the_normal": 18, "cost_of_the_rest_of_its_way_when_taken_out_eV": 0.04, "kinetic_energy_of_spinning_and_vibrating_then_eV": 1.19}], "greatest_kinetic_energy_of_one_of_the_slab's_atoms_eV": {"S": {"in_the_trajectory": 5.67, "from_a_head-on_collision_of_two_free_atoms": 49.4}, "W": {"in_the_trajectory": 2.01, "from_a_head-on_collision_of_two_free_atoms": 29.33}}, "where_the_energy_is_at_the_end_eV": {"the_motion_of_all_that_left": 15.88, "the_motion_of_all_that_stayed": 7.25, "potential_energy": 23.81, "taken_up_by_friction": 2.75, "lost_in_changes_of_electronic_state": 0.22, "lost_by_the_total's_error": 0.09}, "some_steps": {"columns": ["fs", "the projectile's depth, Å", "its kinetic energy, eV", "its nearest atom, Å", "the slab's kinetic energy, eV", "the potential energy, eV"], "rows": [[0.8, -3.27, 50.02, "S 3.70", 0.0, -0.02], [5.0, -2.62, 49.85, "S 3.14", 0.0, 0.16], [9.2, -1.97, 48.77, "S 2.63", 0.01, 1.23], [13.5, -1.32, 44.83, "S 2.20", 0.11, 5.07], [18.1, -0.68, 36.32, "S 1.93", 0.94, 12.78], [23.3, -0.04, 27.49, "S 1.92", 3.76, 18.78], [29.2, 0.6, 22.63, "W 2.05", 5.95, 21.39], [43.4, 1.88, 13.34, "W 1.92", 10.02, 26.64], [70.5, 3.83, 11.23, "S 2.55", 14.11, 24.65], [95.5, 5.78, 13.31, "S 3.48", 9.19, 27.49], [111.7, 7.08, 13.36, "S 4.14", 10.02, 26.46], [151.8, null, null, null, 11.34, 24.98], [485.0, null, null, null, 6.69, 24.63]]}}, "the_hardest_collision": {"about": "The step with the greatest force on the projectile, before anything had left. Its potential energy counts from the slab at rest and the projectile far away, and is a single point in each method on r²SCAN's structures.", "fs": 18.1, "depth_Å": -0.68, "nearest_atom": "S", "distance_Å": 1.93, "r²SCAN_force_eV_per_Å": 15.9, "the_projectile's_kinetic_energy_eV": 36.32, "potential_energy_eV": {"r²SCAN": 12.78, "r²SCAN+rVV10": 12.58, "PBEsol": 11.62, "RPBE": 13.1}, "the_methods'_spread": "1.48 eV, which is 3% of the impact's energy"}, "afterwards": {"about": "The slab was relaxed in r²SCAN to forces of 0.06 eV/Å, which can leave a few tenths of an eV of strain. The lasting energy is that of this slab, and of each atom or group that was taken out, relaxed and at rest, over the untouched slab's and the free projectile's. The other methods' are single points on r²SCAN's structures. One k-point couples the damage to its periodic images, so each method's value includes +0.02 eV, by which a shifted 2×2 mesh changes r²SCAN's on the same structures. Places are given less the layer's own drift and ripples.", "lasting_energy_eV (negative is downhill)": {"r²SCAN": 13.23, "r²SCAN+rVV10": 13.9, "PBEsol": 14.41, "RPBE": 11.17}, "methods_on_its_sign": "they agree", "starting_places_with_no_like_atom_within_1_Å": "3 S"}, "starting_structure": {"about": "36 atoms at and beneath the first contact, relaxed in r²SCAN. All places are in Cartesian Å, with x and y from the aim, and z from the host's top. The line of flight crosses x = y = 0 at z = -1.56.", "cell": [[-9.512, 16.475, 0.0], [-9.512, -16.475, 0.0], [0.0, 0.0, 17.1]], "r²SCAN_gap_on_these_k-points_eV": 2.03, "atoms": ["S 1.49 0.88 0.00", "S -0.09 -1.86 0.00", "S -1.68 0.88 0.00", "S 3.08 -1.86 0.00", "S -0.09 3.63 0.00", "S -3.26 -1.86 0.00", "S 4.66 0.88 0.00", "S 3.08 3.63 0.00", "S 1.49 -4.61 0.00", "S -3.26 3.63 0.00", "S -1.68 -4.61 0.00", "S -4.85 0.88 0.00", "W 1.49 -0.95 -1.56", "W -0.09 1.80 -1.56", "W -1.68 -0.95 -1.56", "W 3.08 1.80 -1.56", "W -0.09 -3.69 -1.56", "W -3.26 1.80 -1.56", "W 4.66 -0.95 -1.56", "W 1.49 4.54 -1.56", "W 3.08 -3.69 -1.56", "W -1.68 4.54 -1.56", "W -3.26 -3.69 -1.56", "W -4.85 -0.95 -1.56", "S 1.49 0.88 -3.13", "S -0.09 -1.86 -3.13", "S -1.68 0.88 -3.13", "S 3.08 -1.86 -3.13", "S -0.09 3.63 -3.13", "S -3.26 -1.86 -3.13", "S 4.66 0.88 -3.13", "S 3.08 3.63 -3.13", "S 1.49 -4.61 -3.13", "S -3.26 3.63 -3.13", "S -1.68 -4.61 -3.13", "S -4.85 0.88 -3.13"]}, "run_times": ["r²SCAN relaxation in VASP (108 atoms): 1,420 s on 32 vCPUs (Intel Xeon).", "single points of a free atom or molecule in VASP, in several spin states (r²SCAN), 3 runs (1 to 2 atoms): 32 to 108 s each on 16 vCPUs (AMD EPYC, Intel Xeon).", "a leg of a r²SCAN trajectory in VASP, 13 runs (109 atoms): 3,788 to 12,266 s each on 32 vCPUs (AMD EPYC, Intel Xeon).", "single points in VASP (r²SCAN, r²SCAN+rVV10, PBEsol, RPBE), 3 runs (105 to 109 atoms): 491 to 1,055 s each on 32 vCPUs (AMD EPYC, Intel Xeon).", "single points of a free atom or molecule in VASP, in several spin states (r²SCAN, r²SCAN+rVV10, PBEsol, RPBE), 3 runs (1 to 2 atoms): 54 to 141 s each on 16 vCPUs (AMD EPYC, Intel Xeon).", "r²SCAN relaxation in VASP, after an impact (105 atoms): 4,412 s on 32 vCPUs (AMD EPYC).", "r²SCAN relaxation in VASP, after an impact (2 atoms): 166 s on 4 vCPUs (Intel Xeon).", "single point in VASP (r²SCAN), 2 runs (105 to 108 atoms): 1,103 to 1,304 s each on 32 vCPUs (AMD EPYC).", "r²SCAN single point in VASP, with Bader's charges by critic2 (108 atoms): 315 s on 32 vCPUs (AMD EPYC)."]}